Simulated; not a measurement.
{"formula": "CaLaNS", "space_group": "R3m", "property": "Raman spectrum", "method": {"name": "harmonic modes at Γ, from force constants, Born charges and Raman tensors by perturbation theory in r²SCAN, with Placzek's formula for a powder's areas at 532 nm and 300 K, off resonance", "program": "The DFT code, with our own scripts for the modes, their symmetries and their areas", "known_error": "In our tests on 40 insulators, half of 110 measured Raman lines were met within 1.4%, and nine in ten within 7%; the line of largest area was the one that is measured strongest in 8 of 10 crystals (whose spectra we took from memory), and no efficiency was set against a measured one."}, "notes": ["Strongest means of largest area. Widths aren't calculated, and a narrow line may stand taller.", "Only a few kinds of bond are examined in naming a mode's motion, so it may also stretch others.", "Stability away from Γ wasn't calculated.", "The remaining notes are on the crystal's structure and ground state.", "The gap in r²SCAN is typically 20 to 30% too narrow, by our tests."], "caution": "Some of these results are doubtful; see the notes after them.", "values": {"lines_allowed_by_symmetry": 6, "strongest_line_cm-1": 256, "strongest_line_percent_of_area": 31, "strongest_line_efficiency_1e-9_per_cm_per_sr": 220, "total_efficiency_1e-9_per_cm_per_sr": 730, "lines": [{"frequency_cm-1": 113, "symmetry": "E", "area_percent_of_strongest": 52, "kinetic_energy_and_motion": "Ca 52%, La 32%, S 16%"}, {"frequency_cm-1": 206, "symmetry": "E", "area_percent_of_strongest": 42, "kinetic_energy_and_motion": "S 55%, Ca 29%"}, {"frequency_cm-1": 230, "symmetry": "A1", "area_percent_of_strongest": 55, "kinetic_energy_and_motion": "S 65%, La 27%"}, {"frequency_cm-1": 256, "symmetry": "E", "area_percent_of_strongest": 100, "kinetic_energy_and_motion": "N 81%; stretches La–N"}, {"frequency_cm-1": 262, "symmetry": "A1", "area_percent_of_strongest": 15, "kinetic_energy_and_motion": "Ca 80%"}, {"frequency_cm-1": 399, "symmetry": "A1", "area_percent_of_strongest": 63, "kinetic_energy_and_motion": "N 82%; stretches La–N"}], "optical_modes_by_where_symmetry_allows_them": {"Raman and infrared": "3A1 + 3E"}, "mean_electronic_permittivity": 6.18}, "structure": {"cell": {"a": 3.855, "c": 19.351}, "sites": [["Ca", "3a", 0, 0, 0], ["La", "3a", 0, 0, 0.4754], ["N", "3a", 0, 0, 0.7494], ["S", "3a", 0, 0, 0.2471]], "relaxed_in": "r²SCAN", "starting_structure": "a calculated one from the Alexandria database"}, "ground_state": {"method": "r²SCAN", "program": "dft", "energy_above_hull_meV_per_atom": 65, "magnetic_order": "none"}, "notes_on_the_results": {"notes": ["With a least direct gap of only 2.30 eV in r²SCAN, the Raman strengths are rough, and in our test a gap of 1.2 eV gave ZnO the wrong strongest line. They grow fast as a gap narrows, so any error in the gap shows in them, and a laser of 2.33 eV that is near the real gap, or above it, gives other strengths, by resonance.", "Polar modes are given at their transverse frequencies, with only the Raman area that is scattered within about 15 cm⁻¹ of those. Their longitudinal and oblique waves scatter at other frequencies, up to 469 cm⁻¹, and are left out of the lines, the total and the shares."]}, "run_times": {"this_property": ["r²SCAN DFPT Γ-point phonons, permittivity and Born charges with their ground state (4 atoms, 196 k-points, further k-points of its own for the field's response): 31 s on 4 vCPUs (Intel Xeon).", "r²SCAN DFPT Raman tensors and χ⁽²⁾ with their ground state (4 atoms, 6×6×6 k-mesh, further k-points of its own for the field's response): 45 s on 16 vCPUs (Intel Xeon).", "Together these used 14 vCPU-minutes."]}}